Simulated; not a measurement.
{"formula": "Ca3Ge2P4", "space_group": "P2_1/c", "property": "point defect", "of": {"defect": "interstitial H"}, "method": {"name": "r²SCAN supercell at one k-point, searched from several starting structures in PBEsol, corrected for its size, and set against HSE06's band edges", "program": "VASP 6.6.1, with our DFT code for the band edges and the permittivity, and pydefect 0.10.1 for the correction", "known_error": "Hydrogen's levels were 0.07 eV from measured ones on average in eight semiconductors; formation energies were 0.5 eV off for Schottky and Frenkel pairs, nearly all in halides, and a like calculation of neutral oxygen vacancies was 0.8 eV off."}, "notes": ["Charges from +1 to −1 were calculated, in a supercell of 108 atoms whose images lie 11.7 Å apart. There, at one mean-value k-point, away from Γ, VASP relaxed 13 defect structures with PBEsol, and then, with r²SCAN, the best at each charge that the defect held. A relaxation stops, often at its first step in the second functional, once it is predicted to gain under 4 meV more in the first or 8 meV in the second, and that gain is counted. One that runs out of steps may have up to 50 meV left. The size correction (after Kumagai and Oba) uses a static permittivity of 15.0 to 16.5 by axis.", "H₂ is taken as no richer than at 1000 K and 1 bar, and all else is at 0 K.", "Only its likeliest places were calculated, so a lower one may have been missed. Only the nearest neighbours are listed, so longer bonds may be left out."], "values": {"host_band_gap_eV": 1.38, "stable_charges": [1, -1], "transition_levels": [{"charges": "+1/-1", "above_valence_band_eV": 1.11, "below_conduction_band_eV": 0.26}], "formation_energy_with_fermi_level_at_valence_band_top_eV": {"+1": 0.44, "-1": 2.67}, "formation_energy_with_fermi_level_in_mid_gap_eV": 1.13, "growth_for_these_energies": {"favours_the_defect": "most", "chemical_potentials_from_elements_at_0_K_eV": {"H": -0.71}, "in_equilibrium_with": ["H₂ gas at 1000 K and 1 bar"]}}, "structure": {"cell": {"a": 7.127, "b": 17.474, "c": 7.056, "beta": 111.73}, "sites": [["Ca", "4e", 0.2157, 0.1831, 0.0117], ["Ca", "4e", 0.2571, 0.0607, 0.5115], ["Ca", "4e", 0.2622, 0.5596, 0.5043], ["Ge", "4e", 0.2092, 0.6259, 0.0303], ["Ge", "4e", 0.3187, 0.742, 0.9158], ["P", "4e", 0.0049, 0.5592, 0.7502], ["P", "4e", 0.0367, 0.6852, 0.224], ["P", "4e", 0.4905, 0.1974, 0.7731], ["P", "4e", 0.4998, 0.5661, 0.2448]], "relaxed_in": "r²SCAN", "starting_structure": "a measured one from the Crystallography Open Database"}, "ground_state": {"method": "r²SCAN", "program": "our DFT code", "energy_above_hull_meV_per_atom": 0, "magnetic_order": "none"}, "notes_on_the_results": {"notes": ["Aligned by the mean electrostatic potential, HSE06's valence-band top lies 0.22 eV below r²SCAN's, and its conduction-band bottom 0.15 eV above r²SCAN's, whose gap is 1.00 eV with the supercell's settings. Unless it is said below, a deep level stays put while those edges move, so its depth changes by that edge's shift.", "The level (+1/−1) takes more than one electron at once (negative U), and there the charge 0 lies 0.22 eV higher by a hydrogen-like estimate.", "At a charge of +1, it has 1 P at 1.44 Å. At a charge of −1, it has 4 Ca at 2.26 to 2.40 Å and 2 P at 2.60 Å.", "The remaining notes are on the crystal's structure and ground state.", "At its size, the gap in r²SCAN is typically 20 to 40% too narrow, by our tests, and can be under half the real one."]}, "run_times": {"this_property": ["Our DFT code, r²SCAN single point (36 atoms, 12 k-points): 24 s on 4 vCPUs (AMD EPYC).", "Our DFT code, HSE06 single point (36 atoms, 12 k-points): 3.9 min on 32 vCPUs (AMD EPYC).", "Our DFT code, r²SCAN single point with band energies (36 atoms, 24 k-points, bands at 4 k-points): 21 s on 16 vCPUs (AMD EPYC).", "Our DFT code, r²SCAN DFPT Γ-point phonons, permittivity and Born charges with their ground state (36 atoms, 30 k-points, further k-points of its own for the field's response): 10 min on 16 vCPUs (AMD EPYC).", "pydefect, finite-size charge corrections, 13 runs: 2 to 3 s each on 4 vCPUs (AMD EPYC), summing to 37 s.", "Its runs, timed or not, include those on the perfect crystal, and any on an element, but not those behind its hull of competing phases."]}}